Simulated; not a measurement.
{"formula": "Ti2AlSb3", "space_group": "P-4m2", "property": "orbital make-up of the electronic states", "method": {"name": "r²SCAN, with Löwdin's projections of the states", "program": "our DFT code", "known_error": "In our tests on 61 crystals, our DFT code and VASP agreed within 0.05 eV on a centre and 1 point on a share nine times in ten, but another choice of orbitals often changes a share by 10 to 60% of itself, and typically moves a centre by 0.1 eV, or by 0.3 for an early metal's d and 0.7 for a metal's p."}, "notes": ["Our DFT code projects the states on free atoms' orbitals, made orthogonal by Löwdin's method, and our own script averages over energy, so counts and shares are approximate.", "A shell's centre is the mean energy of the middle 80% of its filled states, over all its element's atoms, and its marks are the means around their 10% and 90% points. Its count includes its share of the bonds, so a formally empty shell has one too.", "Energies are from the Fermi level, and states are counted down to −17 eV. A shell may have gaps between its marks, so its centre is a mean and needn't be a level. Weight in a distant band can pull a mark far out, and the centre too.", "Densities of states are of both spins, and are converged to about 5%, except beside narrow peaks and in dips. Those at the Fermi level are averaged over about 0.1 eV, so beside a steep edge they take in its tail.", "The rest of the states lies in shells that aren't named, such as most elements' outer s, or in no orbital, as between the atoms. Most metals' empty p shells aren't projected on, so their neighbours' counts and shares take in part of that weight.", "These states are calculated without spin–orbit coupling, which would split Sb 5p."], "values": {"filled_shells": {"Ti 3d": {"electrons_per_atom": 3.0, "centre_eV": -1.49, "lower_mark_eV": -4.9, "upper_mark_eV": -0.3}, "Al 3p": {"electrons_per_atom": 2.2, "centre_eV": null, "lower_mark_eV": null, "upper_mark_eV": -0.6}, "Sb 5s": {"electrons_per_atom": 1.6, "centre_eV": -9.46, "lower_mark_eV": -11.5, "upper_mark_eV": -5.1}, "Sb 5p": {"electrons_per_atom": 3.5, "centre_eV": -3.14, "lower_mark_eV": -6.5, "upper_mark_eV": -1.0}}, "states_at_the_fermi_level_per_eV_per_atom": 0.43, "mean_states_per_eV_per_atom_in_ranges_from_the_fermi_level": {"−1.5 to 0 eV": 0.73, "−0.3 to 0 eV": 0.51, "0 to 0.3 eV": 0.43, "0 to 1.5 eV": 0.44}, "shares_at_the_fermi_level_percent": {"Ti 3d": 67, "Sb 5p": 18, "Al 3p": 8, "Sb 5s": 1, "the rest": 6}, "states_at_the_fermi_level_per_eV_per_atom_of_its_element": {"Ti 3d": 0.88, "Al 3p": 0.22, "Sb 5s": 0.008, "Sb 5p": 0.15}}, "structure": {"cell": {"a": 3.825, "c": 8.348}, "sites": [["Ti", "2g", 0, 0.5, 0.2601], ["Al", "1a", 0, 0, 0], ["Sb", "1b", 0.5, 0.5, 0], ["Sb", "2g", 0, 0.5, 0.6183]], "relaxed_in": "r²SCAN", "starting_structure": "a calculated one, made by putting other elements into a structure from the Materials Project or the Crystallography Open Database and relaxing it with the learned potential PET-OMat"}, "ground_state": {"method": "r²SCAN", "program": "our DFT code", "energy_above_hull_meV_per_atom": 57, "magnetic_order": "none"}, "notes_on_the_results": {"notes": ["Part of Al 3p lies far down, among the s bands, which pull its lower mark down to −11.0 eV, and can pull its centre too, which comes out at −4.18 eV, so neither is given as a value.", "Within 1.5 eV of the Fermi level the density of states, per eV and atom and averaged over about 0.1 eV, is highest (0.99) at the upper end of that range. Within 1.5 eV of the Fermi level it is lowest (0.25) at +1.00 eV."]}, "run_times": {"this_property": ["Our DFT code, r²SCAN single point with density of states (6 atoms, 405 k-points, 2,312-point k-mesh for the density of states): 29 s on 4 vCPUs (AMD EPYC)."]}}